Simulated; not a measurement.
{"formula": "Rb3Li2UBr9", "space_group": "P-3m1", "property": "magnetic ground state among collinear orders", "method": {"name": "r²SCAN+U (U = 1 eV on uranium)", "program": "dft", "known_error": "On oxides and halides of Ce and uranium we have tested it on only two measured magnets, which are too few to give its error."}, "notes": ["The moments are spins alone, and a site's is that within a sphere whose radius is about 0.4 of its atom's shortest bond.", "The values with spin–orbit coupling rest on a further run, with no atom moved and the spins started along c. All the others leave it out. A small change in an actinide's spin doesn't show that the coupling matters little.", "The moments on uranium are the spins alone, without the orbital moment, which opposes the spin and is usually as large or larger. The real moments on uranium, and their order, may be quite different, or they may vanish.", "In our tests on UO₂, CeO₂ and CeF₃, the gap in r²SCAN+U was about 1 to 3 eV too narrow (against the measured gaps in Chen and Kaltsoyannis, J. Phys. Chem. C 126, 11426, 2022; Lukens et al., Chemical Science, 2023; and Itoh et al., Journal of Luminescence, 2009).", "With spin–orbit coupling a gap in r²SCAN+U is usually too narrow, so it needn't be nearer the real one than the gap without."], "caution": "Some of these results are doubtful; see the notes after them.", "structure": {"cell": {"a": 7.743, "c": 9.768}, "sites": [["Rb", "1a", 0, 0, 0], ["Rb", "2d", "1/3", "2/3", 0.2816], ["Li", "2d", "1/3", "2/3", 0.8864], ["U", "1b", 0, 0, 0.5], ["Br", "3e", 0.5, 0, 0], ["Br", "6i", 0.1679, 0.8321, 0.6667]], "relaxed_in": "r²SCAN+U (U = 1 eV on uranium)", "starting_structure": "a calculated one from the Alexandria database"}, "values": {"magnetic_order": "ferromagnetic", "kind_of_order_is_decided_in_this_method": false, "net_moment_μB_per_formula_unit": 2.0, "magnetisation_T": 0.046, "site_moments_μB": {"U": 1.96}, "with_spin_orbit": {"sizes_of_spin_moments_μB": {"U": 1.84}, "net_spin_moment_μB_per_formula_unit": 1.9}, "without_it_on_the_same_k_points": {"sizes_of_spin_moments_μB": {"U": 1.96}, "net_spin_moment_μB_per_formula_unit": 2.0}, "list_of_orders": [{"order": "spins opposed in 2/3 of the U–U pairs at 7.74 Å and none at 9.77 Å", "energy_meV_per_magnetic_atom": -0.3}, {"order": "spins opposed in 2/3 of the U–U pairs at 7.74 Å and all at 9.77 Å", "energy_meV_per_magnetic_atom": -0.3}, {"order": "parallel spins", "energy_meV_per_magnetic_atom": 0}, {"order": "spins opposed in none of the U–U pairs at 7.74 Å and all at 9.77 Å", "energy_meV_per_magnetic_atom": 0.0}]}, "ground_state": {"method": "r²SCAN+U", "program": "dft", "energy_above_hull_meV_per_atom": 31}, "notes_on_the_results": {"notes": ["By their coarse meshes of k-points, the list's energies can be several meV off.", "The magnetic order is undecided, since the lowest states are too close to rank with confidence. One of them has opposed spins and no net moment, and the values are for another. The spins lie 7.7 Å or more apart and hardly couple, so they would be paramagnetic at all but the lowest temperatures.", "No state is clearly lower than this one, of those found from five collinear starts. The list's distances and energies, per U, are from rougher runs with fewer k-points, on the structure relaxed from parallel spins. With the full k-points, and relaxed only where that promised a gain, the best other state lies 0.3 meV per U lower. That is so slight that parallel spins are shown by convention. The gap depends on the order: in r²SCAN+U and on the same k-points, another state, with opposed spins and no net moment, has a gap that is 0.10 eV wider. The list leaves out the state without moments, which lies at +1197.", "The electrons with a U may settle in several states, and this is the lowest that a search found in this cell."]}}